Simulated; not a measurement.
{"formula": "CaAlSi", "space_group": "P-6m2", "property": "electric field gradients and quadrupole couplings", "method": {"name": "r²SCAN", "program": "dft", "known_error": "In our tests on 74 crystals, 83 quadrupole couplings of various elements lay typically 10% from the measured ones, and within 25% four times in five, though small ones can be far off."}, "notes": ["The gradients are for atoms at rest. Vzz is the tensor's principal value of largest size. A coupling is the size of eQVzz/h, for the isotope's tabulated quadrupole moment Q (Stone, IAEA, INDC(NDS)-0833, 2021). A site's number counts its element's sites in the structure's order."], "caution": "Some of these results are doubtful; see the notes after them.", "values": {"sites": {"Ca1": {"Vzz_1e21_V_per_m2": 1.38, "asymmetry": 0.0, "isotope": "43Ca", "quadrupole_coupling_size_MHz": 1.36, "highest_NQR_line_MHz": 0.292}, "Ca2": {"Vzz_1e21_V_per_m2": 0.3, "asymmetry": 0.0, "isotope": "43Ca", "quadrupole_coupling_size_MHz": 0.298, "highest_NQR_line_MHz": 0.064}, "Ca3": {"Vzz_1e21_V_per_m2": 0.98, "asymmetry": 0.0, "isotope": "43Ca", "quadrupole_coupling_size_MHz": 0.967, "highest_NQR_line_MHz": 0.207}, "Al1": {"Vzz_1e21_V_per_m2": 1.76, "asymmetry": 0.0, "Vzz_axis": "along c", "isotope": "27Al", "quadrupole_coupling_size_MHz": 6.24, "highest_NQR_line_MHz": 1.87}, "Al2": {"Vzz_1e21_V_per_m2": 0.99, "asymmetry": 0.0, "Vzz_axis": "along c", "isotope": "27Al", "quadrupole_coupling_size_MHz": 3.5, "highest_NQR_line_MHz": 1.05}, "Al3": {"Vzz_1e21_V_per_m2": 1.48, "asymmetry": 0.0, "Vzz_axis": "along c", "isotope": "27Al", "quadrupole_coupling_size_MHz": 5.23, "highest_NQR_line_MHz": 1.57}, "Si1": {"Vzz_1e21_V_per_m2": null}, "Si2": {"Vzz_1e21_V_per_m2": 0.04, "asymmetry": 0.0}, "Si3": {"Vzz_1e21_V_per_m2": 0.5, "asymmetry": 0.0}}}, "structure": {"cell": {"a": 4.19, "c": 21.913}, "sites": [["Ca", "1a", 0, 0, 0], ["Ca", "2g", 0, 0, 0.1988], ["Ca", "2g", 0, 0, 0.4007], ["Al", "1d", "1/3", "2/3", 0.5], ["Al", "2h", "1/3", "2/3", 0.307], ["Al", "2i", "2/3", "1/3", 0.0882], ["Si", "1f", "2/3", "1/3", 0.5], ["Si", "2h", "1/3", "2/3", 0.1065], ["Si", "2i", "2/3", "1/3", 0.2936]], "relaxed_in": "r²SCAN", "starting_structure": "a calculated one from the Materials Project"}, "ground_state": {"method": "r²SCAN", "program": "dft", "energy_above_hull_meV_per_atom": 0, "magnetic_order": "none"}, "notes_on_the_results": {"notes": ["In 10²¹ V/m², Vzz comes out as +0.04 (asymmetry 0.00) at Si1. That isn't given as a value, since it changes much with the k-points.", "By Löwdin's projections, Al1's p orbital along the axis of Vzz holds 0.86 electrons, and the two across it 0.73 each on average; Al2's p orbital along the axis of Vzz holds 0.89 electrons, and the two across it 0.72 each on average; Al3's p orbital along the axis of Vzz holds 0.84 electrons, and the two across it 0.72 each on average. These counts move charge from anions to cations, so they compare only between sites with like neighbours, and to about 0.03 electron. In our tests an imbalance of under 0.2 electron followed the gradient poorly.", "At Ca1, Ca2, Ca3, Si2 and Si3, a coarser mesh of k-points may change the gradient by up to a quarter, or by 0.04 × 10²¹ V/m² where it is small."]}, "run_times": {"this_property": ["r²SCAN single point with electric field gradients (15 atoms, 675 k-points): 6 s on 16 vCPUs (AMD EPYC).", "r²SCAN single point with electric field gradients (15 atoms, 432 k-points): 21 s on 4 vCPUs (AMD EPYC).", "r²SCAN single point (15 atoms, 432 k-points): 28 s on 4 vCPUs (AMD EPYC).", "Together these used 4.9 vCPU-minutes."]}}